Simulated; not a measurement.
{"formula": "MgHf4Rh5", "space_group": "P4/mmm", "property": "electric field gradients and quadrupole couplings", "method": {"name": "r²SCAN", "program": "dft", "known_error": "In our tests on 74 crystals, 83 quadrupole couplings of various elements lay typically 10% from the measured ones, and within 25% four times in five, though small ones can be far off."}, "notes": ["The gradients are for atoms at rest. Vzz is the tensor's principal value of largest size. A coupling is the size of eQVzz/h, for the isotope's tabulated quadrupole moment Q (Stone, IAEA, INDC(NDS)-0833, 2021). A site's number counts its element's sites in the structure's order.", "Spin–orbit coupling is left out, which can move the gradients at and beside Hf. In our tests it moved some heavy elements' by next to nothing, and Bi's in Bi₂Se₃ by over half."], "caution": "Some of these results are doubtful; see the notes after them.", "values": {"sites": {"Mg": {"Vzz_1e21_V_per_m2": -0.07, "asymmetry": 0.0, "Vzz_axis": "along c (towards a neighbouring Hf)", "isotope": "25Mg", "quadrupole_coupling_size_MHz": 0.321, "highest_NQR_line_MHz": 0.096}, "Hf1": {"Vzz_1e21_V_per_m2": 5.49, "asymmetry": 0.0, "isotope": "177Hf", "quadrupole_coupling_size_MHz": 447, "highest_NQR_line_MHz": 95.8}, "Hf2": {"Vzz_1e21_V_per_m2": 5.61, "asymmetry": 0.0, "isotope": "177Hf", "quadrupole_coupling_size_MHz": 457, "highest_NQR_line_MHz": 97.9}, "Rh1": {"Vzz_1e21_V_per_m2": -0.63, "asymmetry": 0.0}, "Rh2": {"Vzz_1e21_V_per_m2": -3.81, "asymmetry": 0.0}, "Rh3": {"Vzz_1e21_V_per_m2": -1.85, "asymmetry": 0.0}}}, "structure": {"cell": {"a": 3.283, "c": 15.622}, "sites": [["Mg", "1a", 0, 0, 0], ["Hf", "2g", 0, 0, 0.1935], ["Hf", "2g", 0, 0, 0.3987], ["Rh", "1d", 0.5, 0.5, 0.5], ["Rh", "2h", 0.5, 0.5, 0.102], ["Rh", "2h", 0.5, 0.5, 0.2986]], "relaxed_in": "r²SCAN", "starting_structure": "a calculated one from the Alexandria database"}, "ground_state": {"method": "r²SCAN", "program": "dft", "energy_above_hull_meV_per_atom": 47, "magnetic_order": "none"}, "notes_on_the_results": {"notes": ["At Mg, a coarser mesh of k-points changes the gradient by 13%.", "At Hf1, Hf2, Rh1, Rh2 and Rh3, a coarser mesh of k-points may change the gradient by up to a quarter, or by 0.04 × 10²¹ V/m² where it is small."]}, "run_times": {"this_property": ["r²SCAN single point with electric field gradients, 2 runs (10 atoms): 17 s (2,352 k-points) and 17 s (1,176 k-points) on 16 vCPUs."]}}